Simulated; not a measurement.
{"step": "Zn(hfac)* → Zn* + hfac*", "abbreviations": {"hfac": "hexafluoroacetylacetonate, C5HO2F6"}, "face": "Cu(111)", "about": "Part of a network of reactions for the thermal atomic layer deposition of Cu on itself. The slab was cut from the crystal at rev-vdW-DF2's lattice (a = 3.608 Å), and is 6.2 Å thick, with its lowest 50% of atoms held. In rev-vdW-DF2's tests of this slab with Cl, CO and an adatom, a finer k-mesh than the energies' moved an energy of adsorption by up to 0.02 eV (1.4%), a wider cell (where the site was the same) by 0.03 eV (2.2%), and more held layers by 0.04 eV (3.0%), where the percentages are of those energies' mean size.", "method": "Plane-wave PAW DFT in our DFT code. rev-vdW-DF2 made the structures and vibrations, from starts that learned potentials proposed, and r²SCAN+rVV10, optB88-vdW and RPBE are single points on those structures. optB88-vdW is close kin to rev-vdW-DF2, so their agreement shows little, and RPBE has no dispersion, so it binds large fragments too weakly. A star marks what is adsorbed. Each fragment is alone in its cell on a clean face, where a film that grows is crowded and rough. Energies are electronic, with no zero-point energy unless they say so. The slab is Cu100, with its lowest 50 atoms held, in a cell of 1.41 nm² by 25 Å, with a dipole correction. Its k-mesh is 2×2 shifted for structures and 3×3 shifted for energies, which are extrapolated from a Gaussian smearing of 0.2 eV. Each energy had a search for lower electronic states. rev-vdW-DF2's also tested for a magnet, and the other methods have spin only where it found one. Wavenumbers are with the slab held still, so by the reduced mass the stretch of a bond to one of its atoms is too low, by up to about half where that atom is much the lighter. Reactants and products are each at their lowest found, and apart, from runs that aren't among those timed here. Atoms count as bonded within 1.22 times the sum of their covalent radii plus 0.1 Å, and hollows of different stacking aren't told apart.", "search": "The learned potential PET-MAD began 32 scans, and refined the lowest, which it also tried at 24 other places. Another learned potential climbed from 32 copies of the lowest tops. DFT tried 2 of the lowest paths, and a lower one may exist. Moves between sites and conformers are taken to be faster than the step. One calculator jumped between all these structures, which is the likely cause of any warning on its trajectory's energy.", "known_errors": ["Against 15 barriers of small molecules on Ru, Rh, Ir and NiAl, derived from measurements (three are those of functionals that match molecular beams, one of them RPBE), the mean absolute error was 0.41 eV (46% of the mean size) in rev-vdW-DF2, 0.50 (55%) in r²SCAN+rVV10, 0.35 (39%) in optB88-vdW and 0.16 (18%) in RPBE. On average rev-vdW-DF2 put the 7 from the gas 0.56 eV (77%) too low, the 5 splittings on the surface 0.29 eV (31%) too low and the 3 recombinations 0.28 eV (22%) too high. In rev-vdW-DF2, 29 differences between them of over 0.2 eV (0.87 on average) were 58% off, and 86% had the right sign. So rev-vdW-DF2 missed our pass mark (0.2 eV and 25%, with differences under 50% off and 85% right in sign). RPBE met it. Trends between faces are barely tested. No measured case had a halogen, a precursor or a large ligand, or was on Mo or a silicide.", "In all 26 whole reactions that were checked against tabulated enthalpies (of metal halides, carbonyls and RuO₄), all four methods put the way from the gaseous precursor to the film too far uphill, by a mean 1.6 to 1.9 eV a molecule (47% to 57% of the mean size). Their spread doesn't show this error, and how it's shared among the steps is unknown.", "A random 162 steps were searched again on PET-MAD alone, about three times as hard and from another seed. In rev-vdW-DF2 its top was over 0.1 eV lower (about 14% of a typical barrier) in 24, and that much higher in 11. Only 10 of the lower ones were converged saddles that lead to the products, and those were at most 0.5 eV lower.", "As a test of the program alone, VASP made r²SCAN+rVV10 single points on the same structures for 1099 steps of smaller fragments without spin. Its barriers differed from our DFT code's by a mean 0.004 eV (0.6% of their mean size), and by at most 0.03."], "outcome": "On the lowest proposed path DFT couldn't converge this step's saddle, so the barrier is only an estimate, which may be too high or too low. The top is no stationary point: DFT relaxed it with its reacting coordinates held where PET-MAD's path was highest, and with springs on any other bond within the adsorbate that was about to part. ", "reaction_energy_eV": {"rev-vdW-DF2": 0.82, "r²SCAN+rVV10": 0.73, "optB88-vdW": 0.75, "RPBE": 1.65, "range": "0.92 eV, 93% of their mean size (0.09 eV without RPBE)", "signs": "agree"}, "in_rev-vdW-DF2": {"apart": {"Zn(hfac)*": "Zn to 3 Cu", "Zn*": "Zn to 3 Cu", "hfac*": "O to 2 Cu (×2)"}, "at_the_top": {"bonds_to_the_slab_Å": {"Zn1–Cu(s)": [2.45, 2.46, 2.87], "O2–Cu(s)": [2.11], "C3–Cu(s)": [2.23], "C6–Cu(s)": [2.22], "O7–Cu(s)": [2.1]}, "own_bonds_Å": {"O2–C3": 1.32, "C3–C4": 1.43, "C4–C6": 1.43, "C6–O7": 1.32, "C6–C8": 1.54, "C8–F9": 1.36, "C8–F10": 1.35, "C8–F11": 1.35, "C3–C12": 1.53, "C12–F13": 1.35, "C12–F14": 1.36, "C12–F15": 1.35}, "bader_charge_e": -0.92, "bader_charges_e": {"Zn1": 0.33, "O2": -1.09, "C3": 0.63, "C4": -0.08, "C6": 0.63, "O7": -1.09, "C8": 1.74, "F9": -0.61, "F10": -0.64, "F11": -0.64, "C12": 1.74, "F13": -0.64, "F14": -0.61, "F15": -0.64}, "work_function_eV": {"clean": 5.04, "with_it": 5.05}, "d_band_centre_of_the_bonded_atoms_when_clean_eV": -2.45, "largest_move_of_a_slab_atom_Å": 0.13, "wavenumbers_cm-1": "32i 21i 29 45 53 56 67 70 73 86 120 128 131 203 224 251 265 308 317 326 411 425 437 492 543 553 563 608 616 707 766 843 862 1012 1038 1057 1057 1098 1102 1157 1195 1294 1304 1412 3102"}}, "notes": ["Whatever has over nine atoms other than H is in a wider cell than the rest. Each energy is taken against its own cell's clean slab."], "run_times": ["a search for a fragment's poses with the learned potential PET-MAD (115 atoms): 1,069 s on 16 vCPUs (Intel Xeon).", "a search for a step's saddles with the learned potential PET-MAD (115 atoms): 3,254 s on 16 vCPUs (Intel Xeon).", "rev-vdW-DF2 search for a saddle and its ends in our DFT code, with the learned potential PET-MAD choosing the steps, 2 runs (115 atoms): 500 to 28,178 s each on 16 vCPUs (Intel Xeon).", "rev-vdW-DF2 relaxation of a slab in our DFT code (100 atoms): 52 s on 16 vCPUs (AMD EPYC).", "rev-vdW-DF2 single point on a slab in our DFT code, with a search for lower electronic states, 3 runs (100 to 115 atoms): 39 to 812 s each on 16 vCPUs (AMD EPYC, Intel Xeon).", "r²SCAN+rVV10 single point on a slab in our DFT code, with a search for lower electronic states, 2 runs (100 to 115 atoms): 264 to 366 s each on 16 vCPUs (AMD EPYC).", "optB88-vdW single point on a slab in our DFT code, with a search for lower electronic states, 2 runs (100 to 115 atoms): 194 to 336 s each on 16 vCPUs (Intel Xeon).", "RPBE single point on a slab in our DFT code, with a search for lower electronic states, 2 runs (100 to 115 atoms): 99 to 118 s each on 16 vCPUs (AMD EPYC, Intel Xeon).", "searches for saddles and their ends with a learned potential, and not DFT (115 atoms): 21 s on one shared H100.", "rev-vdW-DF2 force constants of an adsorbate by finite differences in our DFT code, 3 runs (115 atoms): 1,134 to 2,403 s each on 16 vCPUs (AMD EPYC, Intel Xeon)."]}